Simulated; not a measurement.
{"formula": "Sr2Rh6P5", "space_group": "I4/mmm", "property": "electric field gradients and quadrupole couplings", "method": {"name": "r²SCAN", "program": "dft", "known_error": "In our tests on 74 crystals, 83 quadrupole couplings of various elements lay typically 10% from the measured ones, and within 25% four times in five, though small ones can be far off."}, "notes": ["The gradients are for atoms at rest. Vzz is the tensor's principal value of largest size. A coupling is the size of eQVzz/h, for the isotope's tabulated quadrupole moment Q (Stone, IAEA, INDC(NDS)-0833, 2021). A site's number counts its element's sites in the structure's order."], "caution": "Some of these results are doubtful; see the notes after them.", "values": {"sites": {"Sr": {"Vzz_1e21_V_per_m2": -2.86, "asymmetry": 0.0, "Vzz_axis": "along c", "isotope": "87Sr", "quadrupole_coupling_size_MHz": 21.1, "highest_NQR_line_MHz": 3.51}, "Rh1": {"Vzz_1e21_V_per_m2": 0.57, "asymmetry": 0.0}, "Rh2": {"Vzz_1e21_V_per_m2": -0.93, "asymmetry": 0.24}, "P1": {"Vzz_1e21_V_per_m2": -0.03}, "P2": {"Vzz_1e21_V_per_m2": -2.06, "asymmetry": 0.0}, "P3": {"Vzz_1e21_V_per_m2": -3.11, "asymmetry": 0.0}}}, "structure": {"cell": {"a": 3.92, "c": 29.413}, "sites": [["Sr", "4e", 0, 0, 0.1466], ["Rh", "4d", 0, 0.5, 0.25], ["Rh", "8g", 0, 0.5, 0.048], ["P", "2a", 0, 0, 0], ["P", "4e", 0, 0, 0.2936], ["P", "4e", 0, 0, 0.4098]], "relaxed_in": "r²SCAN", "starting_structure": "a calculated one, made by putting other elements into a structure from the Materials Project or the Crystallography Open Database and relaxing it with the learned potential PET-OMat"}, "ground_state": {"method": "r²SCAN", "program": "dft", "energy_above_hull_meV_per_atom": 33, "magnetic_order": "none"}, "notes_on_the_results": {"notes": ["At Rh1, Rh2, P1, P2 and P3, a coarser mesh of k-points may change the gradient by up to a quarter, or by 0.04 × 10²¹ V/m² where it is small.", "At P1 the asymmetry comes out as 0.00. Only Vzz is given as a value, and it shows only that the gradient is near zero, since in a metal so small a one may be mostly the k-mesh's noise."]}, "run_times": {"this_property": ["r²SCAN single point with electric field gradients (13 atoms, 1,024 k-points): 14 s on 16 vCPUs (AMD EPYC).", "r²SCAN single point with electric field gradients (13 atoms, 400 k-points): 18 s on 4 vCPUs (AMD EPYC).", "Together these used 4.9 vCPU-minutes."]}}